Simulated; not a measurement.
{"material": "ZrZn on H-terminated diamond(001)", "family": "contacts to diamond", "design": {"semiconductor": "diamond", "face": "(001)", "contact": "ZrZn", "termination": "H"}, "name": "ZrZn on H-terminated diamond(001)", "semiconductor": "diamond", "semiconductor_face": "(001)", "contact": "ZrZn", "contact_structure": "relaxed from COD 1540230", "contact_space_group": "Pm-3m", "spin": "none, so any magnetic order is left out", "terminating_element": "H", "segregated_element": null, "method": "Periodic cells of alternating semiconductor and contact, each with two interfaces and its own orientation of the contact, which takes the strain. The learned potential PET-MAD chose each cell's endings and arrangement. Our DFT code then relaxed all but the semiconductor's middle in r²SCAN (PAW, 480 eV). A barrier joins r²SCAN's Fermi level to the bulk's HSE06 band edges through the electrostatic potential in that middle, with spin–orbit coupling in the valence edge. It and the interface energy are means of the cell's two interfaces. The interface energy is against the bulk semiconductor and the strained contact, whose strain energy is the learned potential's, at the chemical potentials given, which are in the middle of any range that is left free, and against the pure element for any added atoms. That with no reservoir has each cell at the potentials that favour it least, of those that the two crystals allow. A relaxation has settled once its forces are under 0.12 eV/Å and the next step promises under 0.03 eV, or once they are under 0.35 eV/Å and two steps have gained under 0.03 eV.", "check_against_measurements": {"summary": "This method failed its comparison with measurements on such contacts. Against published hole barriers of 38 contacts on bare or terminated diamond, it was 0.62 eV off (root mean square), and 0.31 eV too high on average. The difference between two contacts or terminations was 0.66 eV off, which ties with the 0.67 eV of predicting none. Compounds and interface energies are unchecked. That comparison came before terminated faces were made to keep their order, and a rerun of most of those cases was no better. The calculated gap is 5.30 eV, against a measured 5.47 (as quoted by Baumann and Nemanich, Journal of Applied Physics 83, 2072, 1998). So these values are this method's, and aren't known to be a real contact's.", "properties": {}}, "notes": ["with one cell, the barrier is that of the arrangement found, and another search could give a different one", "every interface is clean and at 0 K; the search lets the outer 3 to 4 Å of each crystal mix, which for a reactive metal can take up most or all of the contact, as that may be only 11 Å thick", "the search is short and can miss the lowest arrangement, and the barriers have no image lowering or band bending", "the k-mesh is shifted to leave out the zone's centre, so states at a band's very edge aren't sampled; a negative barrier means that the Fermi level lies in the band, and its size is rough", "VASP supplied the band edges' small steps from the k-mesh to the true extrema, and the spin–orbit shift", "each face has one terminating atom for each of its outer atoms, and the search favoured arrangements that keep that layer on it under the contact"], "caution": "Some of these results are doubtful; see the notes after them.", "electron_barrier_eV": 4.89, "hole_barrier_eV": 0.41, "hse06_band_gap_eV": 5.3, "interface_energy_J_per_m2": 1.62, "interface_energy_with_no_reservoir_J_per_m2": 1.88, "values_are": "means over the cells", "cells_without_a_result": 0, "barrier_standard_error_eV": 0.14, "barrier_standard_error_is": "from the 0.14 eV by which such a contact's cells usually scatter", "chemical_potentials_against_the_elements_eV": {"C": 0.0, "Zr": -0.33, "Zn": -0.33}, "cells": [{"contact_face": "(100)", "contact_strains_percent": [-4.2, -4.2], "area_angstrom2": 50.7, "formula": "C184H16Zn25Zr20", "electron_barrier_eV": 4.89, "hole_barrier_eV": 0.41, "interface_energy_J_per_m2": 1.62, "k_mesh": [4, 4, 1], "largest_force_eV_per_angstrom": 0.333, "relaxation_settled": true, "thickest_mixed_layer_angstrom": 0.0, "contact_atoms": 45, "contact_atoms_over_3.6_angstrom_from_the_semiconductors": 45, "structure_from_the_learned_potential": {"lattice_angstrom": [[5.035, 5.035, 0.0], [-5.035, 5.035, 0.0], [-2.455, 0.319, 41.691]], "species": ["Zr", "Zr", "Zr", "Zr", "Zr", "Zn", "Zn", "Zn", "Zn", "Zn", "H", "H", "H", "H", "H", "H", "H", "H", "C", "C", "C", "C", "C", "C", "C", "C", "C", "C", "C", "C", "C", "C", "C", "C", "C", "C", "C", "C", "C", "C", "C", "C", "C", "C", "C", "C", "C", "C", "C", "C", "C", "C", "C", "C", "C", "C", "C", "C", "C", "C", "C", "C", "C", "C", "C", "C", "C", "C", "C", "C", "C", "C", "C", "C", "C", "C", "C", "C", "C", "C", "C", "C", "C", "C", "C", "C", "C", "C", "C", "C", "C", "C", "C", "C", "C", "C", "C", "C", "C", "C", "C", "C", "C", "C", "C", "C", "C", "C", "C", "C", "C", "C", "C", "C", "C", "C", "C", "C", "C", "C", "C", "C", "C", "C", "C", "C", "C", "C", "C", "C", "C", "C", "C", "C", "C", "C", "C", "C", "C", "C", "C", "C", "C", "C", "C", "C", "C", "C", "C", "C", "C", "C", "C", "C", "C", "C", "C", "C", "C", "C", "C", "C", "C", "C", "C", "C", "C", "C", "C", "C", "C", "C", "C", "C", "C", "C", "C", "C", "C", "C", "C", "C", "C", "C", "C", "C", "C", "C", "C", "C", "C", "C", "C", "C", "C", "C", "C", "C", "C", "C", "C", "C", "H", "H", "H", "H", "H", "H", "H", "H", "Zn", "Zn", "Zn", "Zn", "Zn", "Zr", "Zr", "Zr", "Zr", "Zr", "Zn", "Zn", "Zn", "Zn", "Zn", "Zr", "Zr", "Zr", "Zr", "Zr", "Zn", "Zn", "Zn", "Zn", "Zn", "Zr", "Zr", "Zr", "Zr", "Zr", "Zn", "Zn", "Zn", "Zn", "Zn"], "cartesian_positions_angstrom": [[0.325, 8.951, -15.356], [-0.684, 5.926, -15.355], [2.336, 4.921, -15.353], [-1.691, 2.907, -15.352], [1.329, 1.9, -15.354], [-1.69, 7.938, -13.644], [1.327, 6.94, -13.634], [4.352, 5.919, -13.633], [-2.703, 4.923, -13.628], [0.313, 3.916, -13.63], [2.522, 3.784, -10.715], [0.01, 8.826, -10.708], [2.525, 6.282, -10.713], [0.005, 6.281, -10.714], [-2.506, 6.27, -10.709], [0.009, 1.26, -10.713], [-2.511, 3.784, -10.712], [0.002, 3.786, -10.72], [2.523, 4.229, -9.719], [0.007, 9.273, -9.712], [-2.51, 5.832, -9.71], [0.004, 0.812, -9.717], [2.519, 5.838, -9.716], [0.007, 5.844, -9.713], [0.006, 4.233, -9.722], [-2.512, 4.226, -9.713], [-1.252, 6.2, -8.904], [-1.251, 3.873, -8.909], [-3.772, 3.87, -8.904], [1.267, 6.197, -8.903], [3.78, 3.874, -8.907], [-3.769, 6.197, -8.903], [1.261, 3.874, -8.908], [3.779, 6.198, -8.91], [-1.256, 7.555, -8.097], [1.265, 7.55, -8.097], [-1.254, 2.518, -8.102], [1.26, 2.518, -8.1], [-3.775, 5.032, -7.916], [1.259, 5.034, -7.916], [3.78, 5.036, -7.922], [-1.254, 5.034, -7.918], [-2.516, 7.556, -7.174], [0.002, 2.519, -7.168], [2.525, 7.552, -7.176], [0.003, 7.552, -7.173], [-2.515, 5.034, -7.066], [-0.0, -0.0, -7.066], [0.002, 5.038, -7.061], [2.523, 5.032, -7.069], [-0.003, 1.272, -6.228], [-2.518, 6.311, -6.23], [-0.0, 8.796, -6.233], [-2.514, 3.759, -6.228], [2.52, 3.763, -6.227], [0.0, 6.31, -6.227], [2.518, 6.309, -6.233], [-0.003, 3.763, -6.225], [1.258, 8.798, -5.339], [1.264, 6.308, -5.337], [-1.257, 8.798, -5.339], [1.259, 1.27, -5.341], [1.258, 3.762, -5.341], [-1.259, 6.307, -5.335], [-1.26, 3.76, -5.333], [-1.26, 1.274, -5.338], [1.258, 5.032, -4.452], [-1.26, 5.031, -4.451], [-3.774, 5.037, -4.452], [3.776, 5.036, -4.451], [1.258, 7.554, -4.441], [-1.26, 2.517, -4.44], [-1.257, 7.553, -4.44], [1.259, 2.515, -4.445], [0.0, 0.0, -3.561], [0.0, 2.518, -3.561], [-2.518, 2.518, -3.561], [-2.518, 5.036, -3.561], [2.518, 2.518, -3.561], [2.518, 5.036, -3.561], [0.0, 5.036, -3.561], [0.0, 7.553, -3.561], [0.0, 1.259, -2.67], [0.0, 3.777, -2.67], [-2.518, 3.777, -2.67], [-2.518, 6.294, -2.67], [2.518, 3.777, -2.67], [2.518, 6.294, -2.67], [0.0, 6.294, -2.67], [0.0, 8.812, -2.67], [-3.777, 3.777, -1.78], [1.259, 1.259, -1.78], [-1.259, 1.259, -1.78], [-1.259, 3.777, -1.78], [-1.259, 6.294, -1.78], [3.777, 3.777, -1.78], [1.259, 3.777, -1.78], [1.259, 6.294, -1.78], [-3.777, 5.036, -0.89], [1.259, 2.518, -0.89], [-1.259, 2.518, -0.89], [-1.259, 5.036, -0.89], [-1.259, 7.553, -0.89], [3.777, 5.036, -0.89], [1.259, 5.036, -0.89], [1.259, 7.553, -0.89], [-2.518, 2.518, 0.0], [-2.518, 5.036, 0.0], [0.0, 0.0, 0.0], [0.0, 2.518, 0.0], [0.0, 5.036, 0.0], [0.0, 7.553, 0.0], [2.518, 2.518, 0.0], [2.518, 5.036, 0.0], [-2.518, 3.777, 0.89], [-2.518, 6.294, 0.89], [0.0, 1.259, 0.89], [0.0, 3.777, 0.89], [0.0, 6.294, 0.89], [0.0, 8.812, 0.89], [2.518, 3.777, 0.89], [2.518, 6.294, 0.89], [-1.259, 1.259, 1.78], [-1.259, 3.777, 1.78], [-3.777, 3.777, 1.78], [1.259, 1.259, 1.78], [1.259, 3.777, 1.78], [1.259, 6.294, 1.78], [-1.259, 6.294, 1.78], [3.777, 3.777, 1.78], [-1.259, 2.518, 2.67], [-1.259, 5.036, 2.67], [-3.777, 5.036, 2.67], [1.259, 2.518, 2.67], [1.259, 5.036, 2.67], [1.259, 7.553, 2.67], [-1.259, 7.553, 2.67], [3.777, 5.036, 2.67], [0.0, 0.0, 3.561], [0.0, 2.518, 3.561], [-2.518, 2.518, 3.561], [-2.518, 5.036, 3.561], [2.518, 2.518, 3.561], [2.518, 5.036, 3.561], [0.0, 5.036, 3.561], [0.0, 7.553, 3.561], [-2.52, 3.776, 4.442], [2.514, 3.776, 4.442], [2.514, 6.294, 4.442], [-2.518, 6.294, 4.444], [-0.004, 8.813, 4.454], [-0.0, 1.259, 4.45], [-0.002, 6.294, 4.452], [-0.003, 3.776, 4.452], [3.758, 3.78, 5.336], [-1.274, 6.298, 5.336], [-3.765, 3.779, 5.337], [-3.765, 6.3, 5.335], [1.268, 3.777, 5.336], [1.27, 6.301, 5.337], [3.762, 6.295, 5.334], [-1.274, 3.781, 5.338], [3.761, 5.038, 6.227], [1.272, 7.558, 6.228], [1.27, 2.521, 6.228], [-3.761, 5.04, 6.225], [1.273, 5.038, 6.225], [-1.274, 5.04, 6.225], [-1.276, 7.556, 6.228], [-1.276, 2.519, 6.229], [-5.036, 5.036, 7.063], [-0.002, 5.037, 7.062], [0.0, 7.556, 7.064], [-0.001, 2.521, 7.067], [-2.516, 5.04, 7.166], [2.518, 5.036, 7.167], [-2.522, 7.555, 7.17], [2.512, 7.552, 7.172], [-0.001, 6.297, 7.914], [-0.005, 8.815, 7.915], [-0.003, 3.78, 7.914], [-0.002, 1.259, 7.914], [-2.523, 6.295, 8.093], [2.513, 3.778, 8.093], [2.516, 6.293, 8.095], [-2.523, 3.78, 8.092], [1.158, 8.816, 8.904], [-1.17, 6.296, 8.902], [-1.168, 3.778, 8.902], [1.16, 1.261, 8.904], [-1.169, 8.817, 8.905], [1.16, 3.779, 8.903], [-1.166, 1.258, 8.902], [1.164, 6.299, 8.902], [-4.235, 5.039, 9.714], [-0.812, 5.038, 9.709], [0.807, 5.04, 9.71], [4.221, 5.039, 9.716], [-0.816, 7.554, 9.712], [0.804, 2.521, 9.712], [-0.812, 2.517, 9.709], [0.801, 7.555, 9.711], [1.25, 5.042, 10.708], [-3.794, 5.037, 10.714], [-1.248, 5.043, 10.71], [3.791, 5.04, 10.721], [-1.258, 7.557, 10.712], [1.24, 2.519, 10.714], [1.234, 7.556, 10.713], [-1.246, 2.516, 10.712], [-1.127, 7.256, 13.781], [-0.124, 0.203, 13.783], [0.876, 3.215, 13.788], [1.902, 6.242, 13.795], [-2.14, 4.22, 13.799], [-3.141, 6.24, 15.494], [2.9, 4.223, 15.494], [-0.12, 5.234, 15.494], [0.884, 8.254, 15.496], [-1.126, 2.21, 15.502], [1.891, 6.244, 17.308], [0.886, 3.226, 17.308], [-0.121, 0.201, 17.308], [-1.13, 7.252, 17.308], [-2.137, 4.232, 17.308], [-0.121, 5.237, 19.116], [-1.127, 2.216, 19.116], [2.902, 4.23, 19.116], [-3.142, 6.245, 19.115], [0.887, 8.258, 19.116], [1.892, 6.247, 20.915], [0.886, 3.227, 20.916], [-0.121, 0.205, 20.915], [-1.128, 7.255, 20.916], [-2.136, 4.234, 20.915], [-0.12, 5.24, 22.714], [-1.127, 2.219, 22.713], [2.902, 4.233, 22.714], [-3.141, 6.248, 22.714], [0.887, 8.261, 22.714], [1.892, 6.251, 24.523], [0.886, 3.229, 24.524], [-0.12, 0.208, 24.522], [-1.127, 7.258, 24.523], [-2.135, 4.236, 24.522]]}, "structure_relaxed_in_r2scan": {"lattice_angstrom": [[5.035, 5.035, 0.0], [-5.035, 5.035, 0.0], [-2.455, 0.317, 41.607]], "species": ["Zr", "Zr", "Zr", "Zr", "Zr", "Zn", "Zn", "Zn", "Zn", "Zn", "H", "H", "H", "H", "H", "H", "H", "H", "C", "C", "C", "C", "C", "C", "C", "C", "C", "C", "C", "C", "C", "C", "C", "C", "C", "C", "C", "C", "C", "C", "C", "C", "C", "C", "C", "C", "C", "C", "C", "C", "C", "C", "C", "C", "C", "C", "C", "C", "C", "C", "C", "C", "C", "C", "C", "C", "C", "C", "C", "C", "C", "C", "C", "C", "C", "C", "C", "C", "C", "C", "C", "C", "C", "C", "C", "C", "C", "C", "C", "C", "C", "C", "C", "C", "C", "C", "C", "C", "C", "C", "C", "C", "C", "C", "C", "C", "C", "C", "C", "C", "C", "C", "C", "C", "C", "C", "C", "C", "C", "C", "C", "C", "C", "C", "C", "C", "C", "C", "C", "C", "C", "C", "C", "C", "C", "C", "C", "C", "C", "C", "C", "C", "C", "C", "C", "C", "C", "C", "C", "C", "C", "C", "C", "C", "C", "C", "C", "C", "C", "C", "C", "C", "C", "C", "C", "C", "C", "C", "C", "C", "C", "C", "C", "C", "C", "C", "C", "C", "C", "C", "C", "C", "C", "C", "C", "C", "C", "C", "C", "C", "C", "C", "C", "C", "C", "C", "C", "C", "C", "C", "C", "C", "H", "H", "H", "H", "H", "H", "H", "H", "Zn", "Zn", "Zn", "Zn", "Zn", "Zr", "Zr", "Zr", "Zr", "Zr", "Zn", "Zn", "Zn", "Zn", "Zn", "Zr", "Zr", "Zr", "Zr", "Zr", "Zn", "Zn", "Zn", "Zn", "Zn", "Zr", "Zr", "Zr", "Zr", "Zr", "Zn", "Zn", "Zn", "Zn", "Zn"], "cartesian_positions_angstrom": [[0.32, 8.95, -15.289], [-0.69, 5.926, -15.29], [2.333, 4.92, -15.291], [-1.694, 2.905, -15.287], [1.325, 1.9, -15.287], [-1.693, 7.944, -13.551], [1.324, 6.93, -13.55], [4.348, 5.924, -13.543], [-2.702, 4.92, -13.545], [0.319, 3.918, -13.544], [2.52, 3.802, -10.729], [0.002, 8.83, -10.717], [2.524, 6.275, -10.726], [0.004, 6.274, -10.719], [-2.521, 6.283, -10.728], [0.007, 1.246, -10.737], [-2.517, 3.795, -10.725], [0.002, 3.785, -10.732], [2.52, 4.229, -9.72], [0.002, 9.265, -9.713], [-2.521, 5.848, -9.723], [0.0, 0.812, -9.731], [2.522, 5.846, -9.718], [0.001, 5.842, -9.713], [0.001, 4.221, -9.725], [-2.516, 4.229, -9.719], [-1.262, 6.203, -8.91], [-1.257, 3.868, -8.91], [-3.774, 3.872, -8.907], [1.264, 6.204, -8.91], [3.776, 3.871, -8.91], [-3.78, 6.203, -8.913], [1.259, 3.868, -8.913], [3.783, 6.202, -8.914], [-1.259, 7.554, -8.104], [1.261, 7.553, -8.103], [-1.257, 2.516, -8.104], [1.257, 2.518, -8.105], [-3.777, 5.04, -7.92], [1.26, 5.034, -7.923], [3.778, 5.038, -7.922], [-1.256, 5.035, -7.92], [-2.518, 7.552, -7.178], [0.001, 2.517, -7.174], [2.52, 7.552, -7.176], [-0.001, 7.556, -7.176], [-2.518, 5.035, -7.068], [-0.001, 0.001, -7.069], [0.003, 5.036, -7.067], [2.519, 5.035, -7.07], [-0.001, 1.273, -6.229], [-2.518, 6.309, -6.23], [-0.001, 8.8, -6.231], [-2.515, 3.761, -6.229], [2.518, 3.762, -6.233], [0.001, 6.309, -6.233], [2.519, 6.31, -6.231], [0.002, 3.761, -6.23], [1.259, 8.797, -5.342], [1.26, 6.31, -5.341], [-1.262, 8.797, -5.342], [1.259, 1.271, -5.34], [1.26, 3.764, -5.341], [-1.256, 6.308, -5.34], [-1.258, 3.764, -5.338], [-1.259, 1.274, -5.339], [1.259, 5.036, -4.457], [-1.259, 5.035, -4.456], [-3.775, 5.034, -4.458], [3.777, 5.035, -4.457], [1.259, 7.554, -4.446], [-1.258, 2.519, -4.446], [-1.259, 7.553, -4.447], [1.259, 2.517, -4.447], [0.0, 0.0, -3.561], [0.0, 2.518, -3.561], [-2.518, 2.518, -3.561], [-2.518, 5.036, -3.561], [2.518, 2.518, -3.561], [2.518, 5.036, -3.561], [0.0, 5.036, -3.561], [0.0, 7.553, -3.561], [0.0, 1.259, -2.67], [0.0, 3.777, -2.67], [-2.518, 3.777, -2.67], [-2.518, 6.294, -2.67], [2.518, 3.777, -2.67], [2.518, 6.294, -2.67], [0.0, 6.294, -2.67], [0.0, 8.812, -2.67], [-3.777, 3.777, -1.78], [1.259, 1.259, -1.78], [-1.259, 1.259, -1.78], [-1.259, 3.777, -1.78], [-1.259, 6.294, -1.78], [3.777, 3.777, -1.78], [1.259, 3.777, -1.78], [1.259, 6.294, -1.78], [-3.777, 5.036, -0.89], [1.259, 2.518, -0.89], [-1.259, 2.518, -0.89], [-1.259, 5.036, -0.89], [-1.259, 7.553, -0.89], [3.777, 5.036, -0.89], [1.259, 5.036, -0.89], [1.259, 7.553, -0.89], [-2.518, 2.518, 0.0], [-2.518, 5.036, 0.0], [0.0, 0.0, 0.0], [0.0, 2.518, 0.0], [0.0, 5.036, 0.0], [0.0, 7.553, 0.0], [2.518, 2.518, 0.0], [2.518, 5.036, 0.0], [-2.518, 3.777, 0.89], [-2.518, 6.294, 0.89], [0.0, 1.259, 0.89], [0.0, 3.777, 0.89], [0.0, 6.294, 0.89], [0.0, 8.812, 0.89], [2.518, 3.777, 0.89], [2.518, 6.294, 0.89], [-1.259, 1.259, 1.78], [-1.259, 3.777, 1.78], [-3.777, 3.777, 1.78], [1.259, 1.259, 1.78], [1.259, 3.777, 1.78], [1.259, 6.294, 1.78], [-1.259, 6.294, 1.78], [3.777, 3.777, 1.78], [-1.259, 2.518, 2.67], [-1.259, 5.036, 2.67], [-3.777, 5.036, 2.67], [1.259, 2.518, 2.67], [1.259, 5.036, 2.67], [1.259, 7.553, 2.67], [-1.259, 7.553, 2.67], [3.777, 5.036, 2.67], [0.0, 0.0, 3.561], [0.0, 2.518, 3.561], [-2.518, 2.518, 3.561], [-2.518, 5.036, 3.561], [2.518, 2.518, 3.561], [2.518, 5.036, 3.561], [0.0, 5.036, 3.561], [0.0, 7.553, 3.561], [-2.519, 3.777, 4.446], [2.517, 3.776, 4.446], [2.516, 6.294, 4.446], [-2.518, 6.294, 4.447], [-0.001, 8.812, 4.458], [-0.001, 1.259, 4.456], [-0.001, 6.294, 4.457], [0.0, 3.777, 4.456], [3.761, 3.776, 5.341], [-1.274, 6.293, 5.341], [-3.763, 3.776, 5.343], [-3.764, 6.294, 5.34], [1.272, 3.775, 5.341], [1.272, 6.294, 5.342], [3.762, 6.294, 5.34], [-1.272, 3.775, 5.34], [3.761, 5.035, 6.233], [1.272, 7.552, 6.233], [1.274, 2.517, 6.234], [-3.763, 5.035, 6.233], [1.274, 5.034, 6.233], [-1.275, 5.033, 6.231], [-1.274, 7.552, 6.233], [-1.274, 2.517, 6.234], [-5.037, 5.036, 7.072], [-0.001, 5.035, 7.07], [-0.001, 7.553, 7.073], [0.0, 2.517, 7.073], [-2.518, 5.035, 7.179], [2.517, 5.036, 7.18], [-2.517, 7.552, 7.181], [2.516, 7.553, 7.18], [0.001, 6.294, 7.925], [0.002, 8.813, 7.926], [0.001, 3.777, 7.924], [0.001, 1.258, 7.927], [-2.521, 6.292, 8.107], [2.516, 3.776, 8.106], [2.514, 6.294, 8.108], [-2.522, 3.776, 8.108], [1.165, 8.811, 8.921], [-1.169, 6.293, 8.913], [-1.168, 3.777, 8.912], [1.167, 1.259, 8.92], [-1.167, 8.81, 8.915], [1.167, 3.775, 8.917], [-1.168, 1.26, 8.914], [1.166, 6.292, 8.918], [-4.221, 5.036, 9.735], [-0.81, 5.035, 9.721], [0.81, 5.033, 9.728], [4.227, 5.036, 9.721], [-0.807, 7.55, 9.722], [0.814, 2.517, 9.731], [-0.808, 2.519, 9.721], [0.813, 7.55, 9.73], [1.242, 5.036, 10.734], [-3.784, 5.034, 10.739], [-1.237, 5.039, 10.729], [3.794, 5.037, 10.727], [-1.242, 7.55, 10.728], [1.249, 2.515, 10.737], [1.246, 7.551, 10.736], [-1.236, 2.52, 10.728], [-1.126, 7.25, 13.742], [-0.122, 0.2, 13.741], [0.882, 3.222, 13.742], [1.89, 6.243, 13.745], [-2.132, 4.228, 13.746], [-3.143, 6.244, 15.487], [2.899, 4.228, 15.487], [-0.122, 5.236, 15.49], [0.885, 8.259, 15.488], [-1.129, 2.213, 15.488], [1.893, 6.243, 17.303], [0.886, 3.221, 17.303], [-0.122, 0.201, 17.303], [-1.13, 7.251, 17.304], [-2.136, 4.229, 17.303], [-0.122, 5.236, 19.105], [-1.129, 2.216, 19.105], [2.899, 4.23, 19.105], [-3.143, 6.243, 19.105], [0.885, 8.257, 19.104], [1.892, 6.244, 20.907], [0.885, 3.222, 20.907], [-0.122, 0.201, 20.907], [-1.129, 7.251, 20.907], [-2.136, 4.229, 20.907], [-0.122, 5.237, 22.708], [-1.129, 2.216, 22.708], [2.899, 4.23, 22.708], [-3.143, 6.244, 22.708], [0.885, 8.258, 22.708], [1.893, 6.245, 24.508], [0.885, 3.222, 24.509], [-0.122, 0.201, 24.508], [-1.129, 7.252, 24.509], [-2.137, 4.229, 24.508]]}}], "notes_on_the_results": {"notes": ["at hole barriers under 0.59 eV the Fermi level is inside r²SCAN's own valence band, whose holes may hold the barrier up", "the search could add or remove atoms at the chemical potentials given, as if from a reservoir, and the interface energy includes what that gained; had the two crystals been their only source, with pure elements left over, the same cells would give 1.88 J/m², or less if those elements reacted in turn"]}, "run_times": ["structure search with the learned potential PET-MAD (245 atoms): 2,275 s on 16 vCPUs (AMD EPYC).", "r²SCAN relaxation in our DFT code (245 atoms): 254 s on 16 vCPUs (Intel Xeon).", "r²SCAN single point in our DFT code (245 atoms): 1,267 s on 16 vCPUs (Intel Xeon)."]}